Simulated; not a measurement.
{"formula": "KLiMn2Si4O12", "space_group": "C2/m", "property": "effective masses", "method": {"name": "r²SCAN+U without spin–orbit coupling or phonons, as the bare bands' conductivity masses, averaged over each edge's carriers at 300 K", "program": "The DFT code and BoltzTraP2 26.3.1"}, "notes": ["A carrier's mass is the harmonic mean over directions.", "The distance to the next band is the least at one k-point, among the states within 0.1 eV of the edge.", "The moments are held in their order, which a real crystal may have lost at 300 K. Another order, even of nearly the same energy, can halve or double a heavy mass.", "Values are capped at 50 mₑ. A heavier mass is only rough, and the interpolation's noise can make it far too light.", "These masses can depend strongly on the U, and with the same U two codes differed by a quarter in one of our tests. Real carriers in such a crystal may hop as small polarons, which are left out.", "Coordinates of k are in the reciprocal axes of the conventional cell.", "The remaining notes are on the crystal's structure and ground state.", "In our tests on oxides, the gap in r²SCAN with a U missed measured ones by 0.5 eV on average, and was about as often too wide as too narrow.", "r²SCAN+U can choose the wrong magnetic order, or give one to a crystal that really has none."], "caution": "Some of these results are doubtful; see the notes after them.", "values": {"electron_mass_mₑ": 21, "electron_masses_by_direction_mₑ": {"along b": 8.7, "at 19° from a": "over 50", "at 19° from the normal to the ab plane": "over 50"}, "electron_density_of_states_mass_mₑ": 18, "effective_density_of_conduction_states_at_300_K_per_cm3": 2e+21, "conduction_bottom_at": "near k = (0.03, 0.59, −0.49)", "distance_to_the_next_conduction_band_of_its_spin_eV": 1.52, "hole_mass_mₑ": "over 50", "hole_masses_by_direction_mₑ": {"along a": 36, "along b": "over 50", "normal to the ab plane": "over 50"}, "hole_density_of_states_mass_mₑ": 24, "effective_density_of_valence_states_at_300_K_per_cm3": 2.9e+21, "valence_top_at": "zone-boundary point k = (0, 0, 0.5)", "distance_to_the_next_valence_band_of_its_spin_eV": 0.6}, "structure": {"cell": {"a": 5.296, "b": 8.93, "c": 10.081, "beta": 97.83}, "sites": [["K", "2a", 0, 0, 0], ["Li", "2d", 0, 0.5, 0.5], ["Mn", "4h", 0, 0.1528, 0.5], ["Si", "8j", 0.0621, 0.3296, 0.2268], ["O", "4i", 0.1098, 0, 0.3969], ["O", "4i", 0.4528, 0, 0.8318], ["O", "8j", 0.106, 0.3212, 0.386], ["O", "8j", 0.2043, 0.2495, 0.8395]], "relaxed_in": "r²SCAN+U (U = 1.7 eV on Mn)", "starting_structure": "a measured one from the Crystallography Open Database"}, "ground_state": {"method": "r²SCAN+U", "program": "dft", "energy_above_hull_meV_per_atom": 0, "magnetic_order": "antiferromagnetic"}, "notes_on_the_results": {"notes": ["Electrons, whose edge lies at a point near k = (0.03, 0.59, −0.49): 8.70 mₑ along b, 60 at 19° from a and 96 at 19° from the normal to the ab plane, with a harmonic mean of 21.1. Their density-of-states mass, with all bands and valleys, is 18.5 mₑ. At the edge's own wavevector, the next band of its spin lies 1.74 eV higher. Among the states within 0.1 eV of the edge, that vertical distance falls to about 1.52 eV.", "Holes, whose edge lies at the zone-boundary point k = (0, 0, 0.5): 35.5 mₑ along a, 54 along b and 670 normal to the ab plane, with a harmonic mean of 62. Their density-of-states mass, with all bands and valleys, is 23.7 mₑ. At the edge's own wavevector, the next band of its spin lies 0.66 eV lower. Among the states within 0.1 eV of the edge, that vertical distance falls to about 0.60 eV."], "on_the_method": {"known_error": "We have no test on magnets or on bands as narrow as its electrons' and holes', whose masses depend strongly on the functional and the U, and whose real carriers often hop as small polarons."}}, "run_times": {"this_property": ["r²SCAN+U single point with band energies, 5 runs (20 atoms, 192 k-points, spin-polarised): from 28 s (bands at 1 k-point) to 70 s (bands at 320 k-points) on 16 vCPUs (AMD EPYC), summing to 4.5 min.", "BoltzTraP2, band interpolation and Boltzmann transport (20 atoms, 4 bands, 249 irreducible k-points): 4 s on 4 vCPUs (AMD EPYC).", "Together these used 72 vCPU-minutes."]}}